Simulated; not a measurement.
{"formula": "Rb2K2Sb2O5", "space_group": "Cm", "property": "refractive index and optical absorption", "method": {"name": "r²SCAN by independent particles, moved to HSE06's gap, without excitons, local fields, phonons or spin–orbit coupling", "program": "dft", "known_error": "In our tests on 54 crystals with direct gaps over 1.2 eV, it missed the refractive index measured below the gap by 3% on average, while Abbe numbers were about a quarter too high, and absorption near the edge was often only half the measured."}, "notes": ["If p, d or f levels of Sb form a band edge, spin–orbit coupling mixes them, which can brighten a weak or forbidden transition, though not one that parity forbids.", "The remaining notes are on the crystal's structure and ground state.", "The gap in r²SCAN is typically 20 to 30% too narrow, by our tests."], "caution": "Some of these results are doubtful; see the notes after them.", "values": {"refractive_index_at_long_wavelengths": 1.77, "electronic_permittivity": 3.12, "refractive_index_at_589_nm": 1.82, "refractive_index_at_589_nm_by_polarisation": {"at 18° from a": 1.76, "at 26° from c": 1.84, "along b": 1.85}, "birefringence_at_long_wavelengths": 0.073, "birefringence_at_589_nm": 0.086, "abbe_number": 20, "onset_of_direct_absorption_at_1_per_μm_eV": 4.24, "onset_above_band_gap_eV": 0.1, "onset_of_direct_absorption_at_10_per_μm_eV": 4.31, "direct_absorption_at_589_nm_per_μm": 0, "efficiency_of_an_ideal_solar_cell_0.5_μm_thick_by_direct_absorption_percent": 0.0}, "structure": {"cell": {"a": 9.935, "b": 6.543, "c": 7.689, "beta": 97.77}, "sites": [["Rb", "2a", 0, 0, 0], ["Rb", "2a", 0.3282, 0, 0.3594], ["K", "2a", -0.003, 0, 0.5054], ["K", "2a", 0.6607, 0, 0.6454], ["Sb", "2a", 0.3579, 0, 0.8433], ["Sb", "2a", 0.6617, 0, 0.1909], ["O", "2a", 0.5545, 0, 0.9512], ["O", "4b", 0.0803, 0.2756, 0.2969], ["O", "4b", 0.3745, 0.2265, 0.6907]], "relaxed_in": "r²SCAN", "starting_structure": "a calculated one from the Open Quantum Materials Database"}, "ground_state": {"method": "r²SCAN", "program": "dft", "energy_above_hull_meV_per_atom": 14, "magnetic_order": "none"}, "notes_on_the_results": {"notes": ["Every transition is moved up by 0.73 eV, which makes the least direct gap 4.23 eV, as in HSE06. The band gap in HSE06 is 4.14 eV, and without phonons nothing is absorbed between the two.", "The transition across r²SCAN's least direct gap, at Γ, is weak: its Kane energy 2|p|²/m is 0.70 eV, as a mean over polarisations. The first transition at that point whose mean Kane energy is 1 eV or more lies 1.82 eV higher. But absorption is strong just above that gap, so the transition across the least direct gap doesn't describe the edge.", "The polarisations' onsets lie close together: their spread, from where one reaches 1 per μm to where all do, is 0.05 eV.", "Up to 11 eV, the mean ε₂, smoothed by 0.1 eV, has peaks of 2.8 at 4.6 eV, 2.6 at 5.3 eV, 2.8 at 7.6 eV and 3.2 at 8.6 eV.", "The onsets share the error of HSE06's gap. In our tests on crystals other than halides to which it gave 4 to 6 eV, HSE06 missed 14 measured band gaps by 0.4 eV on average, nearly always too narrow, and 28 edges of absorption by as much, either way."]}, "run_times": {"this_property": ["HSE06 single point with band energies (11 atoms, 30 k-points, bands at 8 k-points): 12 s on 16 vCPUs (AMD EPYC).", "r²SCAN single point with independent-particle optics (11 atoms, 72 k-points, 36-point k-mesh for the optics, 95 bands, k·p interpolation between the k-points): 56 s on 4 vCPUs (Intel Xeon).", "r²SCAN single point with independent-particle optics (11 atoms, 72 k-points, 1 k-point for the optics, 22 empty bands): 19 s on 4 vCPUs (AMD EPYC).", "Together these used 8.2 vCPU-minutes."]}}